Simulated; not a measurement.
{"formula": "ThZnGe2", "space_group": "I4/mmm", "property": "optical response and colour of a metal", "method": {"name": "r²SCAN", "program": "dft", "known_error": "In our tests on 21 metals, its reflectance near 633 nm missed the measured one by 4 percentage points in the median, but by 19 to 28 in copper, TiN and AuAl₂, and in an earlier test by 38 in VN."}, "notes": ["The spectrum is that of independent particles, without local fields or spin–orbit coupling. The free electrons' damping isn't calculated, but taken as 0.1 eV. The transitions between bands are smeared by 0.1 eV, and their lifetimes, which would smooth peaks and dips, are left out.", "A reflectance is a flat surface's at normal incidence, and the colour is that of its mirror reflection in daylight. They and ε are means over polarisations. The film is free-standing and has that mean ε, and the sunlight is AM1.5G. The sphere is far smaller than the wavelength, and a value for a range is a mean over photon energy. The dip is the lowest clear local minimum from 390 to 750 nm, and its place is only rough.", "The lowest plasmon is taken as the first energy at which ε₁ rises through zero with an ε₂ under 2, or under 5 if that zero is sharp. The strongest peak of energy loss can lie far higher. Over 8 eV ε₁ often grazes zero, so the plasmon can be many eV wide, and another zero could have counted. Its energy hasn't been tested against measurement."], "structure": {"cell": {"a": 4.052, "c": 20.54}, "sites": [["Th", "4e", 0, 0, 0.1129], ["Zn", "4d", 0, 0.5, 0.25], ["Ge", "4c", 0, 0.5, 0], ["Ge", "4e", 0, 0, 0.3294]], "relaxed_in": "r²SCAN", "starting_structure": "a calculated one from the Alexandria database"}, "values": {"unscreened_plasma_energy_of_free_electrons_eV": 2.76, "least_unscreened_plasma_energy_over_polarisations_eV": 1.49, "polarisation_of_plasmon_and_onset": "across c", "lowest_plasmon_eV": 15.06, "interband_onset_eV": null, "reflectance_percent": {"450 nm": 57, "550 nm": 52, "633 nm": 48, "650 nm": 48}, "permittivity_at_633_nm": {"ε1": 12, "ε2": 19}, "dip_in_reflectance": {"wavelength_nm": 630, "reflectance_percent": 48}, "interband_ε2": {"0.5 eV": 73, "0.75 eV": 24, "1 eV": 24, "1.25 eV": 27, "1.5 eV": 25, "2 eV": 20, "3 eV": 27, "5 eV": 10}, "colour_CIELAB": {"L*": 77, "a*": -1, "b*": -5, "C*": 6}, "sunlight_absorbed_by_an_opaque_piece_percent": 45, "daylight_through_a_10_nm_film_percent": 18, "width_of_hyperbolic_range_eV": 0.0, "absorption_of_a_small_sphere_in_water_um2_per_um3": {"400 to 700 nm": 8.7, "700 to 1350 nm": 4.5}, "mean_interband_ε2_from_800_to_2500_nm": 29}, "ground_state": {"method": "r²SCAN", "program": "dft", "energy_above_hull_meV_per_atom": 0, "magnetic_order": "none"}, "notes_on_the_results": {"notes": ["The free electrons' plasma energy is 2.76 eV (3.2 across c and 1.5 along c). The plasmon is given for light polarised across c, where the crystal conducts best. That polarisation's ε₁ first rises through zero at 0.93 eV, but with an ε₂ of 23 that is too damped to count as a plasmon. The lowest zero that is sharp, or has little loss, is the plasmon at 15.06 eV.", "Up to 8 eV, the mean ε₂ of the transitions between bands has a local peak of 29 at 2.7 eV. For light polarised across c, the ε₂ of the transitions between bands is already over 1 at 0.3 eV, the lowest energy that is looked at, so no onset is given. A clear window, in which it stays under 1 just above the plasmon, is looked for only where the plasmon lies under 5 eV.", "At 633 nm, depending on the polarisation, it reflects 45% across c and 53% along c, a contrast of 8 points.", "The absorption of a small sphere of it in water has no strong, clear peak between 0.5 and 5 eV, but rises to 54 μm² per μm³ by 5 eV. The sphere's plasmon needs ε₁ near −3.5 and a small ε₂.", "From 0.3 eV, the lowest energy that is looked at, to 0.92 eV, ε₁ is negative for one polarisation and positive for another, and that is the widest of several such stretches. But to count as hyperbolic it has to be larger in size than ε₂ in both, and no such range is 0.05 eV wide. Within that stretch it comes nearest at 0.68 eV, where ε is −37 + 40i across c and 30 + 17i along c."]}, "run_times": {"this_property": ["r²SCAN single point with independent-particle optics (8 atoms, 512 k-points, 126 bands, k·p interpolation between the k-points): 2.2 min on 4 vCPUs (Intel Xeon)."]}}